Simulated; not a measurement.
{"formula": "InIrCl6", "space_group": "C2", "property": "band gap", "method": {"name": "HSE06, without phonons or spin–orbit coupling, but for the values that name the coupling", "program": "dft", "known_error": "We have no test on such crystals, and in our tests on nine compounds of Pd, Pt or Ir without moments, none an oxide, fluoride or chloride, HSE06 missed the measured gap by 0.3 eV on average, either way."}, "notes": ["If this gap lies between the filled and the empty d levels of Ir, excitations within that shell can absorb light far below it.", "HSE06's band edges were sought on its k-mesh, at points where the ground state's bands lie at or near their edges, and where its own levels pointed to a narrower gap. So a place that symmetry doesn't fix is usually taken from those bands, and is only rough.", "The change that spin–orbit coupling makes to the gap is from HSE06 made self-consistent with it.", "Coordinates of k are in the reciprocal axes of the conventional cell."], "structure": {"cell": {"a": 6.257, "b": 10.801, "c": 6.09, "beta": 109.47}, "sites": [["In", "2a", 0, 0, 0], ["Ir", "2a", 0, 0.3334, 0], ["Cl", "4c", 0.2243, 0.1783, 0.2385], ["Cl", "4c", 0.2317, 0.3358, 0.7663], ["Cl", "4c", 0.2338, 0.4858, 0.2367]], "relaxed_in": "r²SCAN+rVV10", "starting_structure": "a calculated one from the Open Quantum Materials Database"}, "values": {"band_gap_eV": 3.69, "gap_type": "indirect", "valence_top_at": "near k = (0.5, 0.06, −0.55)", "conduction_bottom_at": "zone-boundary point k = (0, 1, 0.5)", "least_direct_gap_eV": 3.77, "least_direct_gap_at": "zone-boundary point k = (0, 1, 0.5)", "band_gap_with_spin_orbit_eV": 3.63, "least_direct_gap_with_spin_orbit_eV": 3.69}, "ground_state": {"method": "r²SCAN+rVV10", "program": "dft", "energy_above_hull_meV_per_atom": 0, "band_gap_eV": 2.5, "band_gap_with_spin_orbit_eV": 2.43, "magnetic_order": "none"}, "run_times": {"this_property": ["HSE06 single point with band energies, 2 runs (8 atoms): 6 s (3×3×3 k-mesh, bands at 2 k-points) and 12 s (60 k-points, bands at 8 k-points) on 16 vCPUs (AMD EPYC).", "HSE06+SOC single point with band energies (8 atoms, 3×3×3 k-mesh, bands at 2 k-points): 46 s on 16 vCPUs (AMD EPYC).", "Together these used 17 vCPU-minutes."]}}